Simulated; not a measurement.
{"formula": "Sr6Y2Al4O15", "space_group": "C2", "property": "point defect", "of": {"defect": "Y on Sr's site", "site": ["Sr", "2b", 0, 0.9351, 0.5]}, "method": {"name": "HSE06 supercell at one k-point, with the atoms held where r²SCAN left them after a search in PBEsol, and corrected for its size", "program": "VASP 6.6.1, with our DFT code for the band gap and the permittivities, and pydefect 0.10.1 for the correction", "known_error": "This sort of defect wasn't checked systematically, but donors' levels deeper than 0.1 eV were 0.3 eV from measured ones on average, and anion vacancies' 0.5 eV."}, "notes": ["This Y has its usual valence at a charge of +1, so at −1 the last electrons may be trapped on the host's atoms beside it. Only the nearest neighbours are listed, so longer bonds may be left out.", "The remaining notes are on the crystal's structure and ground state.", "The gap in r²SCAN is typically 20 to 30% too narrow, by our tests."], "caution": "Some of these results are doubtful; see the notes after them.", "structure": {"cell": {"a": 17.58, "b": 5.733, "c": 7.697, "beta": 90.75}, "sites": [["Sr", "2a", 0, 0, 0], ["Sr", "2b", 0, 0.9351, 0.5], ["Sr", "4c", 0.1591, 0.5644, 0.9671], ["Sr", "4c", 0.1733, 0.5451, 0.5042], ["Y", "4c", 0.157, 0.0404, 0.2463], ["Al", "4c", 0.0131, 0.5004, 0.2267], ["Al", "4c", 0.1907, 0.0521, 0.7561], ["O", "2a", 0, 0.5037, 0], ["O", "4c", 0.0432, 0.2159, 0.272], ["O", "4c", 0.0706, 0.6136, 0.6918], ["O", "4c", 0.0883, 0.7039, 0.2589], ["O", "4c", 0.1371, 0.0324, 0.9481], ["O", "4c", 0.1592, 0.0398, 0.5372], ["O", "4c", 0.2399, 0.3199, 0.7667], ["O", "4c", 0.2393, 0.3293, 0.2269]], "relaxed_in": "r²SCAN", "starting_structure": "a calculated one from the Materials Project"}, "values": {"host_band_gap_eV": 5.72, "stable_charges": null, "transition_levels": [{"charges": "+1/-1", "above_valence_band_eV": null, "below_conduction_band_eV": null}]}, "ground_state": {"method": "r²SCAN", "program": "our DFT code", "energy_above_hull_meV_per_atom": 0, "magnetic_order": "none"}, "notes_on_the_results": {"notes": ["Charges from +1 to −1 were calculated, in a supercell of 81 atoms whose images lie 9.6 Å apart. There, at one k-point, VASP relaxed eleven defect structures with PBEsol, and then, with r²SCAN, the best at each charge that the defect held. A relaxation stops, often at its first step in the second functional, once it is predicted to gain under 4 meV more in the first or 8 meV in the second, and that gain is counted. One that runs out of steps may have up to 50 meV left. The size correction (after Kumagai and Oba) uses a static permittivity of 12 to 21 by axis. Of three sites it is on the one that is lowest at a charge of +1, by 0.18 and 0.47 eV in PBEsol. Its other charges were started only there, and on another site its levels may differ. Of the four sites that Sr has, only three were calculated.", "VASP then ran HSE06 on two of the defect's structures and on the perfect cell, with the atoms held. Those are the states that were stable in r²SCAN or might become so, and the hybrid hasn't tested any other charge. The valence-band top is the perfect cell's highest level, moved by r²SCAN's step from its k-point to the true top, and the gap of 5.7 eV is HSE06's by our DFT code.", "As the Fermi level rises through the gap, the defect's charge seems to go from +1 to −1. (+1/−1) isn't settled: at a charge of 0, the search for a trapped electron found only one that has at most a quarter of its orbital on any one atom, and whose depth this method can't give. Whatever that state's energy, the charges +1 and −1 cross 5.46 eV above the valence-band top and 0.26 eV below the conduction-band bottom, so the donor level is at least that deep. The charge of −1 may not be stable at all, since the state at a charge of 0 may lie lower.", "Counting from the valence-band top, the study from r²SCAN's energies, in the same gap, has (+1/−1) unsettled at 5.51 eV.", "At a charge of +1, it has 8 O at 2.29 to 2.89 Å, where Sr had 8 O at 2.51 to 2.87 Å. At a charge of −1, it has 6 O at 2.22 to 2.59 Å, where Sr had 8 O at 2.51 to 2.87 Å, and lies 0.3 Å off the site.", "HSE06 often makes so wide a gap too narrow, by a few tenths of an eV or, in the widest, by over 2 eV, so levels may lie further from one edge or both than is given, and one just inside the true gap may be missed."]}, "run_times": {"this_property": ["Our DFT code, r²SCAN single point (27 atoms, 24 k-points): 18 s on 4 vCPUs (Intel Xeon).", "Our DFT code, HSE06 single point with band energies (27 atoms, 15 k-points, bands at 3 k-points): 6.9 min on 16 vCPUs (Intel Xeon).", "Our DFT code, r²SCAN single point with band energies (27 atoms, 50 k-points, bands at 4 k-points): 35 s on 16 vCPUs (Intel Xeon).", "Our DFT code, r²SCAN DFPT Γ-point phonons, permittivity and Born charges with their ground state (27 atoms, 24 k-points, 48-point k-mesh for the field's response in a reduced basis): 33 min on 16 vCPUs (Intel Xeon).", "pydefect, finite-size charge corrections, 20 runs: 2 to 5 s each on 4 vCPUs, summing to 56 s.", "Its runs, timed or not, include those on the perfect crystal, and the semilocal search for the defect's structures."]}}